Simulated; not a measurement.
{"formula": "Mn2CrSbO6", "space_group": "P2_1/c", "property": "altermagnetism and spin splitting", "method": {"name": "r²SCAN+U (U = 1.7 eV on Mn and 1 eV on Cr)", "program": "dft", "known_error": "Its classing of a given order agreed with a second analysis for all 137 antiferromagnets in our tests, so it is as sure as the calculated order and structure."}, "notes": ["The values leave out spin–orbit coupling.", "The remaining notes are on the crystal's structure and ground state.", "In our tests on oxides, the gap in r²SCAN with a U missed measured ones by 0.5 eV on average, and was about as often too wide as too narrow.", "r²SCAN+U can choose the wrong magnetic order, or give one to a crystal that really has none."], "values": {"is_altermagnet": false, "largest_spin_moment_within_a_sphere_μB": 4.21, "best_other_order_less_best_altermagnet_meV_per_magnetic_atom": -2.6}, "measured": ["Measured: ordered moment 4.8 μB (for Mn, 2 K, neutron powder diffraction)."], "structure": {"cell": {"a": 5.225, "b": 5.375, "c": 9.17, "beta": 124.25}, "sites": [["Mn", "4e", 0.2335, 0.0517, 0.7471], ["Cr", "2a", 0, 0, 0], ["Sb", "2d", 0.5, 0, 0.5], ["O", "4e", 0.1291, 0.1915, 0.4395], ["O", "4e", 0.2472, 0.6939, 0.4345], ["O", "4e", 0.3714, 0.0543, 0.2512]], "relaxed_in": "r²SCAN+U (U = 1.7 eV on Mn and 1 eV on Cr)", "starting_structure": "a measured one from the Crystallography Open Database"}, "ground_state": {"method": "r²SCAN+U", "program": "dft", "energy_above_hull_meV_per_atom": 31, "magnetic_order": "antiferromagnetic"}, "notes_on_the_results": {"notes": ["In the calculated order, spins are opposed in all of the Cr–Mn pairs at 3.05 Å and in all at 3.18 Å. The real crystal's pattern can be another.", "It isn't an altermagnet, since a translation takes one spin's atoms to the other's, which makes the two spins' bands the same at every k-point. Of the orders that were searched, the best altermagnet lies 2.6 meV per magnetic atom higher. That compares the best order of each sort on the structure and k-points of the search's rougher runs, and so leaves out what each gains by relaxing."]}}